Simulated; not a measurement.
{"formula": "Rb3Ac2ScS6", "space_group": "C2/m", "property": "band gap", "method": {"name": "HSE06, without phonons or spin–orbit coupling, but for the values that name the coupling", "program": "dft", "known_error": "In our tests on 150 semiconductors to which it gave 1 to 4 eV, HSE06 missed the measured gap by 0.3 eV on average, and was up to about 1 eV too narrow in ionic ones."}, "notes": ["The change that spin–orbit coupling makes to the gap is from HSE06 made self-consistent with it.", "In our tests on 16 gaps under 4 eV, HSE06 with the coupling was 0.2 eV narrower than measured on average, and it can be 1 eV narrower in an ionic crystal.", "Coordinates of k are in the reciprocal axes of the conventional cell."], "values": {"band_gap_eV": 3.4, "gap_type": "indirect", "valence_top_at": "Γ", "conduction_bottom_at": "zone-boundary point k = (0, 1, 0)", "least_direct_gap_eV": 3.56, "least_direct_gap_at": "zone-boundary point k = (0, 1, 0)", "band_gap_with_spin_orbit_eV": 3.33, "least_direct_gap_with_spin_orbit_eV": 3.47}, "structure": {"cell": {"a": 7.347, "b": 12.721, "c": 8.003, "beta": 107.88}, "sites": [["Rb", "2a", 0, 0, 0], ["Rb", "4g", 0, 0.3309, 0], ["Sc", "2d", 0, 0.5, 0.5], ["Ac", "4h", 0, 0.1664, 0.5], ["S", "4i", 0.2646, 0, 0.6982], ["S", "8j", 0.217, 0.3489, 0.6977]], "relaxed_in": "r²SCAN+rVV10", "starting_structure": "a calculated one from the Alexandria database"}, "ground_state": {"method": "r²SCAN+rVV10", "program": "dft", "energy_above_hull_meV_per_atom": 42, "band_gap_eV": 2.75, "band_gap_with_spin_orbit_eV": 2.69, "magnetic_order": "none"}, "run_times": {"this_property": ["HSE06 single point with band energies, 2 runs (12 atoms): 21 s (18 k-points, bands at 1 k-point) and 33 s (3×3×3 k-mesh, bands at 6 k-points) on 16 vCPUs (Intel Xeon).", "HSE06+SOC single point with band energies (12 atoms, 18 k-points, bands at 1 k-point): 7.2 min on 32 vCPUs (Intel Xeon).", "Together these used 4.1 vCPU-hours."]}}